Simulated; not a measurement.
{"formula": "SiC", "space_group": "P3m1", "property": "effective masses", "method": {"name": "r²SCAN without spin–orbit coupling or phonons, as the bare bands' conductivity masses, averaged over each edge's carriers at 300 K", "program": "The DFT code and BoltzTraP2 26.3.1", "known_error": "In our tests against HSE06 with spin–orbit coupling, r²SCAN's mean masses were 8% off for the electrons of 12 semiconductors and 13% off for the holes of nine, which were mostly too light."}, "notes": ["A carrier's mass is the harmonic mean over directions.", "The distance to the next band is the least at one k-point, among the states within 0.1 eV of the edge.", "A density-of-states mass gives the effective density of states at 300 K, and can lie under the conductivity mass where a band isn't parabolic.", "Values are capped at 50 mₑ. A heavier mass is only rough, and the interpolation's noise can make it far too light.", "The remaining notes are on the crystal's structure and ground state.", "The gap in r²SCAN is typically 20 to 30% too narrow, by our tests."], "values": {"electron_mass_mₑ": 0.52, "electron_masses_by_direction_mₑ": {"in the ab plane": 0.35, "along c": "over 50"}, "electron_density_of_states_mass_mₑ": 0.76, "effective_density_of_conduction_states_at_300_K_per_cm3": 1.7e+19, "conduction_bottom_at": "L", "distance_to_the_next_conduction_band_eV": 0.04, "hole_mass_mₑ": 1.9, "hole_masses_by_direction_mₑ": {"in the ab plane": 1.2, "along c": "over 50"}, "hole_density_of_states_mass_mₑ": 1.3, "effective_density_of_valence_states_at_300_K_per_cm3": 3.9e+19, "valence_top_at": "Γ", "distance_to_the_next_valence_band_eV": 0.0}, "measured": ["Measured on SiC (α, wurtzite, P63mc): electron mass 0.6 m_e.", "Measured on SiC (4H, P63mc): electron mass 0.42 m_e (in the basal plane, 300 K, average perpendicular to c).", "Measured on SiC (phase not stated): electron mass 0.6 m_e (mean value).", "Measured on SiC (4H, P63mc): electron mass 0.42 m_e (in the basal plane, 298 K).", "Measured on SiC (6H, P63mc): electron mass 0.42 m_e (in the basal plane).", "Measured on SiC (6H, P63mc): hole mass 1 m_e (p-type, Hall measurements).", "Measured on SiC (6H, P63mc): hole mass 0.66 m_e (in the basal plane).", "Measured on SiC (4H, P63mc): hole mass 0.66 m_e (in the basal plane, uppermost valence band, optically detected cyclotron resonance).", "Measured on SiC (4H, P63mc): hole mass 0.66 m_e (in the basal plane)."], "structure": {"cell": {"a": 3.078, "c": 98.218}, "sites": [["Si", "1a", 0, 0, 0], ["Si", "1a", 0, 0, 0.0513], ["Si", "1a", 0, 0, 0.1026], ["Si", "1a", 0, 0, 0.1539], ["Si", "1a", 0, 0, 0.2565], ["Si", "1a", 0, 0, 0.3078], ["Si", "1a", 0, 0, 0.4103], ["Si", "1a", 0, 0, 0.4616], ["Si", "1a", 0, 0, 0.5129], ["Si", "1a", 0, 0, 0.5898], ["Si", "1a", 0, 0, 0.6923], ["Si", "1a", 0, 0, 0.7437], ["Si", "1a", 0, 0, 0.8462], ["Si", "1a", 0, 0, 0.8975], ["Si", "1b", "1/3", "2/3", 0.0256], ["Si", "1b", "1/3", "2/3", 0.1282], ["Si", "1b", "1/3", "2/3", 0.1796], ["Si", "1b", "1/3", "2/3", 0.2309], ["Si", "1b", "1/3", "2/3", 0.3334], ["Si", "1b", "1/3", "2/3", 0.3847], ["Si", "1b", "1/3", "2/3", 0.4872], ["Si", "1b", "1/3", "2/3", 0.5385], ["Si", "1b", "1/3", "2/3", 0.6411], ["Si", "1b", "1/3", "2/3", 0.718], ["Si", "1b", "1/3", "2/3", 0.7949], ["Si", "1b", "1/3", "2/3", 0.8718], ["Si", "1b", "1/3", "2/3", 0.9487], ["Si", "1c", "2/3", "1/3", 0.0769], ["Si", "1c", "2/3", "1/3", 0.2052], ["Si", "1c", "2/3", "1/3", 0.2821], ["Si", "1c", "2/3", "1/3", 0.359], ["Si", "1c", "2/3", "1/3", 0.4359], ["Si", "1c", "2/3", "1/3", 0.5642], ["Si", "1c", "2/3", "1/3", 0.6154], ["Si", "1c", "2/3", "1/3", 0.6667], ["Si", "1c", "2/3", "1/3", 0.7693], ["Si", "1c", "2/3", "1/3", 0.8206], ["Si", "1c", "2/3", "1/3", 0.9231], ["Si", "1c", "2/3", "1/3", 0.9744], ["C", "1a", 0, 0, 0.0321], ["C", "1a", 0, 0, 0.0834], ["C", "1a", 0, 0, 0.1347], ["C", "1a", 0, 0, 0.2372], ["C", "1a", 0, 0, 0.2885], ["C", "1a", 0, 0, 0.391], ["C", "1a", 0, 0, 0.4423], ["C", "1a", 0, 0, 0.4936], ["C", "1a", 0, 0, 0.5705], ["C", "1a", 0, 0, 0.6731], ["C", "1a", 0, 0, 0.7244], ["C", "1a", 0, 0, 0.8269], ["C", "1a", 0, 0, 0.8782], ["C", "1a", 0, 0, 0.9808], ["C", "1b", "1/3", "2/3", 0.0064], ["C", "1b", "1/3", "2/3", 0.109], ["C", "1b", "1/3", "2/3", 0.1604], ["C", "1b", "1/3", "2/3", 0.2116], ["C", "1b", "1/3", "2/3", 0.3141], ["C", "1b", "1/3", "2/3", 0.3654], ["C", "1b", "1/3", "2/3", 0.4679], ["C", "1b", "1/3", "2/3", 0.5193], ["C", "1b", "1/3", "2/3", 0.6218], ["C", "1b", "1/3", "2/3", 0.6987], ["C", "1b", "1/3", "2/3", 0.7756], ["C", "1b", "1/3", "2/3", 0.8525], ["C", "1b", "1/3", "2/3", 0.9295], ["C", "1c", "2/3", "1/3", 0.0577], ["C", "1c", "2/3", "1/3", 0.1859], ["C", "1c", "2/3", "1/3", 0.2628], ["C", "1c", "2/3", "1/3", 0.3397], ["C", "1c", "2/3", "1/3", 0.4166], ["C", "1c", "2/3", "1/3", 0.5449], ["C", "1c", "2/3", "1/3", 0.5962], ["C", "1c", "2/3", "1/3", 0.6475], ["C", "1c", "2/3", "1/3", 0.75], ["C", "1c", "2/3", "1/3", 0.8013], ["C", "1c", "2/3", "1/3", 0.9039], ["C", "1c", "2/3", "1/3", 0.9552]], "relaxed_in": "r²SCAN", "starting_structure": "a calculated one from the Materials Project"}, "ground_state": {"method": "r²SCAN", "program": "dft", "energy_above_hull_meV_per_atom": 0, "magnetic_order": "none"}, "notes_on_the_results": {"notes": ["Electrons, whose edge lies at L: 0.35 mₑ in the ab plane and over 18000 along c, with a harmonic mean of 0.52. Their density-of-states mass, with all bands and valleys, is 0.76 mₑ. At the edge's own wavevector, the next band lies 0.04 eV higher. Among the states within 0.1 eV of the edge, that vertical distance is no smaller.", "Holes, whose edge lies at Γ: 1.25 mₑ in the ab plane and 97 along c, with a harmonic mean of 1.86. Their density-of-states mass, with all bands and valleys, is 1.33 mₑ. Two bands meet at the edge, to within 5 meV.", "The interpolation failed our checks on a uniform k-mesh of 169 points, so these masses are from one of 361, with any finer points near the band edges."]}, "run_times": {"this_property": ["r²SCAN single point with band energies, 12 runs (78 atoms, 64 k-points): from 17 s (bands at 1 k-point) to 4.5 min (bands at 320 k-points) on 16 vCPUs (AMD EPYC), summing to 22 min.", "BoltzTraP2, band interpolation and Boltzmann transport, 2 runs (78 atoms, 45 bands): 6 s (30 irreducible k-points) and 3.6 min (173 irreducible k-points) on 4 vCPUs (AMD EPYC).", "Together these used 6.1 vCPU-hours."]}}